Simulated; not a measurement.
{"formula": "Ba2InWO6", "space_group": "I4/mmm", "property": "electric field gradients and quadrupole couplings", "method": {"name": "r²SCAN+U (U = 3 eV on W)", "program": "dft", "known_error": "In our tests on 74 crystals, none a known magnet or with a U, 83 quadrupole couplings lay typically 10% from the measured ones, but small ones can be far off, and in four salts with nearly degenerate d orbitals Fe's Mössbauer splittings were mostly 1.6 to 3 times too large."}, "notes": ["The gradients are for atoms at rest. Vzz is the tensor's principal value of largest size. A coupling is the size of eQVzz/h, for the isotope's tabulated quadrupole moment Q (Stone, IAEA, INDC(NDS)-0833, 2021). A site's number counts its element's sites in the structure's order.", "Spin–orbit coupling is left out, which can move the gradients at and beside In and W. In our tests it moved some heavy elements' by next to nothing, and Bi's in Bi₂Se₃ by over half.", "We haven't compared a gradient at W with measurement, so the known error doesn't cover it.", "The gradients are those of the magnetic state, whose order, uneven filling of the orbitals or slight distortion can give a site a gradient or an asymmetry that the structure's symmetry forbids. Where it makes a site's atoms differ, the largest is given. An NQR line leaves out the hyperfine field of that order, which would split it.", "The remaining notes are on the crystal's structure and ground state.", "The gap in r²SCAN+U may be too narrow, but a U on Mo or W can also open a gap in a crystal that is really a metal.", "The magnetic orders were compared without spin–orbit coupling, which is strong on W, and can change which is lowest.", "r²SCAN+U can choose the wrong magnetic order, or give one to a crystal that really has none.", "A U can give moments to a compound with one d electron that really has none, as it does the metal SrVO₃, and VO₂, whose ions really pair."], "caution": "The crystal's structure or ground state is in some doubt; see the notes after the results.", "values": {"sites": {"Ba": {"Vzz_1e21_V_per_m2": -3.53, "asymmetry": 0.0, "isotope": "137Ba", "quadrupole_coupling_size_MHz": 20.2, "highest_NQR_line_MHz": 10.1}, "In": {"Vzz_1e21_V_per_m2": 4.32, "asymmetry": 0.0, "Vzz_axis": "along c (towards a neighbouring O)", "isotope": "115In", "quadrupole_coupling_size_MHz": 80.6, "highest_NQR_line_MHz": 13.4}, "W": {"Vzz_1e21_V_per_m2": 6.31, "asymmetry": 0.0}, "O1": {"Vzz_1e21_V_per_m2": 3.21, "asymmetry": 0.0, "isotope": "17O", "quadrupole_coupling_size_MHz": 1.99, "highest_NQR_line_MHz": 0.596}, "O2": {"Vzz_1e21_V_per_m2": 6.62, "asymmetry": 0.48, "isotope": "17O", "quadrupole_coupling_size_MHz": 4.1, "highest_NQR_line_MHz": 1.18}}}, "structure": {"cell": {"a": 5.896, "c": 8.173}, "sites": [["Ba", "4d", 0, 0.5, 0.25], ["In", "2a", 0, 0, 0], ["W", "2b", 0, 0, 0.5], ["O", "4e", 0, 0, 0.2661], ["O", "8h", 0.2577, 0.2577, 0]], "relaxed_in": "r²SCAN+U (U = 3 eV on W)", "starting_structure": "a calculated one from the Alexandria database"}, "ground_state": {"method": "r²SCAN+U", "program": "dft", "energy_above_hull_meV_per_atom": 22, "magnetic_order": "antiferromagnetic"}, "notes_on_the_results": {"notes": ["By Löwdin's projections, In's p orbital along the axis of Vzz holds 0.41 electrons, and the two across it 0.42 each on average. These counts move charge from anions to cations, so they compare only between sites with like neighbours, and to about 0.03 electron. In our tests an imbalance of under 0.2 electron followed the gradient poorly.", "The remaining notes are on the crystal's structure and ground state.", "The electrons with a U may settle in several states, and this is the lowest that a search found in this cell."]}, "run_times": {"this_property": ["r²SCAN+U single point with electric field gradients (20 atoms, 192 k-points, spin-polarised): 33 s on 16 vCPUs (AMD EPYC).", "r²SCAN+U single point (20 atoms, 192 k-points, spin-polarised): 43 s on 16 vCPUs (AMD EPYC).", "Together these used 20 vCPU-minutes."]}}